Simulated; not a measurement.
{"formula": "Ca3Pd3TlPb2", "space_group": "Amm2", "property": "electric field gradients and quadrupole couplings", "method": {"name": "r²SCAN", "program": "our DFT code", "known_error": "In our tests on 74 crystals, 83 quadrupole couplings of various elements lay typically 10% from the measured ones, and within 25% four times in five, though small ones can be far off."}, "notes": ["The gradients are for atoms at rest. Vzz is the tensor's principal value of largest size. A coupling is the size of eQVzz/h, for the isotope's tabulated quadrupole moment Q (Stone, IAEA, INDC(NDS)-0833, 2021). A site's number counts its element's sites in the structure's order.", "Spin–orbit coupling is left out, which can move the gradients at and beside Tl and Pb. In our tests it moved some heavy elements' by next to nothing, and Bi's in Bi₂Se₃ by over half.", "We haven't compared a gradient at Tl and Pb with measurement, so the known error doesn't cover it."], "caution": "Some of these results are doubtful; see the notes after them.", "values": {"sites": {"Ca1": {"Vzz_1e21_V_per_m2": 0.51, "asymmetry": 0.65, "Vzz_axis": "along c (towards a neighbouring Pd)", "isotope": "43Ca", "quadrupole_coupling_size_MHz": 0.501, "highest_NQR_line_MHz": 0.103}, "Ca2": {"Vzz_1e21_V_per_m2": 0.54, "asymmetry": 0.54, "Vzz_axis": "towards a neighbouring Pd", "isotope": "43Ca", "quadrupole_coupling_size_MHz": 0.536, "highest_NQR_line_MHz": 0.111}, "Pd1": {"Vzz_1e21_V_per_m2": 3.83, "asymmetry": 0.01, "isotope": "105Pd", "quadrupole_coupling_size_MHz": 61.1, "highest_NQR_line_MHz": 18.3}, "Pd2": {"Vzz_1e21_V_per_m2": 11.6, "asymmetry": 0.26, "isotope": "105Pd", "quadrupole_coupling_size_MHz": 186, "highest_NQR_line_MHz": 55.0}, "Tl": {"Vzz_1e21_V_per_m2": -6.81, "asymmetry": 0.42}, "Pb": {"Vzz_1e21_V_per_m2": -17.9, "asymmetry": 0.33}}}, "structure": {"cell": {"a": 3.965, "b": 13.528, "c": 7.808}, "sites": [["Ca", "2a", 0, 0, 0], ["Ca", "4d", 0, 0.1998, 0.3939], ["Pd", "2a", 0, 0, 0.5986], ["Pd", "4e", 0.5, 0.1682, 0.0936], ["Tl", "2b", 0.5, 0, 0.3274], ["Pb", "4e", 0.5, 0.1322, 0.7277]], "relaxed_in": "r²SCAN", "starting_structure": "a calculated one from the Open Quantum Materials Database"}, "ground_state": {"method": "r²SCAN", "program": "our DFT code", "energy_above_hull_meV_per_atom": 4, "magnetic_order": "none"}, "notes_on_the_results": {"notes": ["The gradient at Pd1 and Pd2 is what is left of large parts that cancel. In our repeats of gradients over 0.3 × 10²¹ V/m² that passed our other checks, our DFT code's and VASP's sizes differed by over a quarter at 3 of 36 sites of Pd and 12 of 55 of Pt.", "At Pd1, Pd2, Tl and Pb, a coarser mesh of k-points may change the gradient by up to a quarter, or by 0.04 × 10²¹ V/m² where it is small."]}, "run_times": {"this_property": ["Our DFT code, r²SCAN single point with electric field gradients, 2 runs (9 atoms): 48 s (896 k-points) and 57 s (1,920 k-points) on 16 vCPUs (Intel Xeon)."]}}